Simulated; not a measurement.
{"material": "amorphous Ge₂₄Se₅₄Te₂₂", "nominal_atomic_percent": {"Ge": 24.0, "Se": 54.0, "Te": 22.0}, "how_its_cells_were_made": "A learned potential (a NEP) cooled 6 melts of about 100 atoms (starting temperature 1200 K) at 0.7 K/ps, under 0.3 GPa, and another, PET-MAD, annealed them. VASP, in r²SCAN+rVV10 without spin, then relaxed each glass's atoms and volume at 0 K. The melts were cooled under a load, which was chosen to bring six trial glasses near their measured densities. So fast a quench leaves more disorder than a real glass has, and the composition may really crystallise or unmix.", "cell": "Number 4 of 6. One cell's values scatter about the glass's.", "atoms_in_the_cell": {"Ge": 24, "Se": 54, "Te": 22}, "structure": {"method": "A learned potential's quench, last relaxed in r²SCAN+rVV10 by our DFT code.", "cubic_cell_side_angstrom": 14.744, "positions_angstrom": {"Ge": [[6.5, 10.35, 8.64], [9.88, 13.34, 13.84], [1.84, 1.29, 1.07], [2.57, 0.26, 12.42], [5.85, 8.8, 5.42], [9.85, 0.37, 11.25], [5.25, 14.23, 8.49], [13.92, 11.37, 7.65], [6.75, 3.19, 0.63], [2.61, 4.21, 8.42], [14.69, 11.55, 2.58], [2.51, 12.51, 7.21], [13.99, 2.76, 1.95], [11.87, 10.28, 4.67], [6.7, 7.96, 11.45], [6.18, 3.09, 9.04], [0.08, 9.14, 14.69], [12.59, 5.51, 10.24], [7.56, 6.96, 14.27], [9.83, 3.46, 9.25], [0.31, 6.23, 12.65], [11.62, 10.74, 1.03], [8.79, 8.7, 6.21], [14.23, 5.02, 6.88]], "Se": [[14.31, 0.87, 0.56], [10.3, 5.76, 9.65], [11.6, 14.69, 12.87], [8.09, 3.31, 7.64], [11.1, 8.29, 5.84], [0.91, 3.14, 7.11], [4.57, 13.59, 12.51], [12.23, 11.21, 10.65], [8.54, 9.07, 8.59], [8.82, 8.0, 12.54], [3.65, 12.66, 9.35], [14.0, 9.65, 3.86], [5.94, 1.03, 10.18], [5.95, 3.33, 4.39], [12.6, 8.63, 0.6], [12.6, 4.42, 0.89], [4.57, 3.35, 7.3], [12.28, 12.17, 6.03], [13.12, 2.16, 4.07], [0.13, 9.98, 12.46], [1.0, 14.34, 7.16], [11.98, 4.4, 6.45], [0.94, 13.39, 3.74], [13.27, 3.27, 10.8], [1.5, 3.26, 2.43], [6.04, 4.61, 10.83], [5.89, 10.15, 10.94], [2.77, 6.55, 7.98], [10.25, 10.69, 2.97], [5.28, 11.01, 2.59], [10.47, 14.42, 9.1], [14.17, 6.48, 8.74], [3.03, 2.06, 13.92], [5.4, 7.06, 13.25], [7.62, 10.34, 4.96], [13.1, 9.67, 9.1], [9.46, 14.17, 1.27], [4.78, 4.49, 1.04], [1.58, 10.38, 1.32], [9.3, 2.66, 11.41], [1.28, 10.52, 6.87], [7.87, 8.21, 1.56], [13.09, 12.55, 1.15], [6.89, 1.53, 13.7], [4.72, 9.37, 7.43], [10.23, 11.02, 13.87], [4.23, 12.67, 5.58], [6.75, 6.52, 9.55], [0.91, 6.93, 0.11], [8.21, 13.66, 12.19], [0.92, 13.48, 13.23], [12.85, 7.02, 12.05], [7.28, 6.86, 5.81], [1.96, 1.08, 10.34]], "Te": [[2.41, 3.76, 10.94], [10.8, 1.63, 0.79], [10.61, 1.91, 3.63], [10.06, 11.92, 9.46], [8.74, 4.67, 14.62], [2.41, 6.73, 11.24], [14.39, 13.45, 9.12], [7.01, 10.44, 0.74], [2.24, 11.36, 12.57], [0.19, 6.33, 4.74], [2.94, 14.0, 2.27], [11.85, 2.38, 7.98], [5.62, 14.26, 14.71], [9.54, 4.51, 3.84], [2.91, 6.21, 5.42], [5.99, 5.5, 3.05], [7.18, 1.72, 2.79], [11.78, 5.8, 3.06], [4.46, 0.44, 6.17], [14.44, 3.7, 13.05], [4.07, 8.96, 3.51], [7.29, 12.71, 7.87]]}}, "density": {"method": "The volume that VASP's r²SCAN+rVV10 gave after the learned potential's quench.", "known_error": "It was about 4% under the measured density in 32 chalcogenide glasses and films.", "g_per_cm3": 4.57}, "thermal_conductivity": {"method": "Calculated by the harmonic theory of Allen and Feldman, in r²SCAN+rVV10 without spin, by our plane-wave PAW DFT code. That relaxed the cell's atoms again at its volume, to 0.003 eV/Å, and found its force constants by perturbation theory, at 300 eV and Γ. They were interpolated to 4×4×4 wavevectors, with the long-ranged forces of the Born charges. A mode's diffusivity sums its couplings to the others by the heat flux, and we gave that sum's delta function a Gaussian's standard deviation of 0.36 meV, which is four spacings of the lower half of the modes. The modes have Bose–Einstein statistics, and the structure is frozen at every temperature. Anharmonicity, the long free paths of sound waves, any electrons' heat and a film's interfaces are left out.", "known_error": "It usually reads low, and it failed its check on changes. For about 35 chalcogenide glasses and films at room temperature, it gave a median of about 0.75 of the measured value, and 0.6 to 1.15 for eight in ten. Most bulk selenides read about 0.7, as did Ge₂Sb₂Te₅, the best-measured film, while one laboratory's films and two Te-rich glasses mostly read high. It followed the changes among bulk Ge–Ga–Se glasses, but among like tellurides it did worse than assuming none. Other temperatures are unchecked, and many such glasses soften or crystallise below 600 K.", "at_300_k_w_per_m_k": 0.133, "along_x_y_and_z_at_300_k_w_per_m_k": [0.144, 0.129, 0.126], "by_temperature_w_per_m_k": {"100 K": 0.12, "150 K": 0.127, "200 K": 0.13, "250 K": 0.132, "300 K": 0.133, "400 K": 0.134, "500 K": 0.134, "600 K": 0.134}}, "dielectric_response": {"method": "Perturbation theory in r²SCAN+rVV10 by our DFT code, on one shifted k-point, with the ions' part from the harmonic modes at Γ. One soft mode can dominate that part in a cell.", "known_error": "These weren't checked against measurements, and defect levels in a quenched cell's gap can inflate them. In 99 chalcogenide cells the electronic constant was a median 6% above that of a method in VASP, and the static one 9%.", "electronic_dielectric_constant": 8.25, "static_dielectric_constant": 13.6, "mean_born_charges_e": {"Ge": 2.35, "Se": -1.1, "Te": 0.15}}, "run_times": ["r²SCAN+rVV10 relaxation, perturbation theory with a field and Allen–Feldman sums in our DFT code (100 atoms): 1,207 s on 16 vCPUs (AMD EPYC)."]}